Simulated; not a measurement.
{"formula": "RbKMoS4", "space_group": "P2_1/m", "property": "refractive index and optical absorption", "method": {"name": "r²SCAN+rVV10 by independent particles, moved to HSE06's gap, without excitons, local fields, phonons or spin–orbit coupling", "program": "dft", "known_error": "In our tests on 54 crystals with direct gaps over 1.2 eV, it missed the refractive index measured below the gap by 3% on average, while Abbe numbers were about a quarter too high, and absorption near the edge was often only half the measured."}, "notes": ["The onsets share the error of HSE06's gap. In our tests on 150 semiconductors to which it gave 1 to 4 eV, HSE06 missed the measured gap by 0.3 eV on average, and was up to about 1 eV too narrow in ionic ones.", "Coordinates of k are in the reciprocal axes of the conventional cell.", "The remaining notes are on the crystal's structure and ground state.", "The gap in r²SCAN+rVV10 is typically 20 to 30% too narrow, by our tests."], "values": {"refractive_index_at_long_wavelengths": 2.33, "electronic_permittivity": 5.43, "refractive_index_at_589_nm": 2.65, "refractive_index_at_589_nm_by_polarisation": {"at 37° from c": 2.55, "at 16° from a": 2.68, "along b": 2.73}, "birefringence_at_long_wavelengths": 0.079, "birefringence_at_589_nm": 0.18, "abbe_number": null, "onset_of_direct_absorption_at_1_per_μm_eV": 2.43, "onset_above_band_gap_eV": 0.08, "onset_of_direct_absorption_at_10_per_μm_eV": 2.69, "direct_absorption_at_589_nm_per_μm": 0, "efficiency_of_an_ideal_solar_cell_0.5_μm_thick_by_direct_absorption_percent": 13.5}, "structure": {"cell": {"a": 6.455, "b": 6.859, "c": 9.632, "beta": 111.12}, "sites": [["Rb", "2e", 0.1266, 0.25, 0.3905], ["K", "2e", 0.2993, 0.25, 0.9889], ["Mo", "2e", 0.6661, 0.25, 0.7746], ["S", "2e", 0.8235, 0.25, 0.0197], ["S", "2e", 0.9167, 0.25, 0.6706], ["S", "4f", 0.4544, 0.5059, 0.7038]], "relaxed_in": "r²SCAN+rVV10", "starting_structure": "a calculated one from the Alexandria database"}, "ground_state": {"method": "r²SCAN+rVV10", "program": "dft", "energy_above_hull_meV_per_atom": 1, "magnetic_order": "none"}, "notes_on_the_results": {"notes": ["Every transition is moved up by 0.56 eV, which makes the least direct gap 2.39 eV, as in HSE06. The band gap in HSE06 is 2.35 eV, and without phonons nothing is absorbed between the two.", "The transition across r²SCAN+rVV10's least direct gap, at a point near k = (0.44, 0, −0.37), is weak: its Kane energy 2|p|²/m is 0.02 eV, as a mean over polarisations. The first transition at that point whose mean Kane energy is 1 eV or more lies 1.80 eV higher.", "Some polarisation reaches 1 per μm at 2.41 eV, and at 2.65 eV all of them do, a spread of 0.24 eV. The first polarisation lies along b and the last at 43° from c, 90° apart.", "Up to 9 eV, the mean ε₂, smoothed by 0.1 eV, has peaks of 7.3 at 3.0 eV, 7.8 at 4.4 eV, 4.8 at 5.4 eV and 4.7 at 6.4 eV.", "The mean index rises by 0.5300 from 656 to 486 nm, for an Abbe number of 3.1, which doesn't count, since the crystal absorbs at or near those wavelengths.", "Sunlight (AM1.5G) offers 8.2 mA/cm² above the band gap of 2.35 eV, of which a film 500 nm thick on a mirror, with no reflection at its front, absorbs 7.1. With only the radiative loss of a perfect absorber with that gap, a film's efficiency would be 13.5%."]}, "run_times": {"this_property": ["HSE06 single point with band energies (14 atoms, 24 k-points, bands at 6 k-points): 12 s on 16 vCPUs (AMD EPYC).", "r²SCAN+rVV10 single point with independent-particle optics (14 atoms, 54 k-points, 137 bands, k·p interpolation between the k-points): 2.4 min on 4 vCPUs (Intel Xeon).", "r²SCAN+rVV10 single point with independent-particle optics (14 atoms, 54 k-points, 1 k-point for the optics, 36 empty bands): 72 s on 4 vCPUs (Intel Xeon).", "Together these used 18 vCPU-minutes."]}}